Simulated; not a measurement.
{"formula": "CrVO3", "space_group": "P1", "property": "refractive index and optical absorption", "method": {"name": "r²SCAN+U by independent particles, moved to HSE06's gap, without excitons, local fields, phonons or spin–orbit coupling", "program": "dft", "known_error": "We have no test on magnets, and in our tests on 54 other crystals with direct gaps over 1.2 eV, it missed the refractive index measured below the gap by 3% on average."}, "notes": ["HSE06 can hold up moments and open a false gap in a compound that is really a metal, as many with one d electron or a mixed valence are.", "The onsets share the error of HSE06's gap. In our tests on 44 magnetic insulators of 3d metals, HSE06 missed the measured gap, mostly an edge of absorption, by 0.7 eV on average, and was usually too wide.", "The remaining notes are on the crystal's structure and ground state.", "In our tests on oxides, the gap in r²SCAN with a U missed measured ones by 0.5 eV on average, and was about as often too wide as too narrow.", "r²SCAN+U can choose the wrong magnetic order, or give one to a crystal that really has none."], "caution": "Some of these results are doubtful; see the notes after them.", "structure": {"cell": {"a": 4.998, "b": 5.43, "c": 8.666, "alpha": 105.92, "beta": 89.84, "gamma": 117.39}, "sites": [["Cr", "1a", 0, 0, 0], ["Cr", "1a", 0.2072, 0.4166, 0.4], ["Cr", "1a", 0.5018, 1.0027, 0.4942], ["Cr", "1a", 0.7502, 0.5003, 0.2478], ["V", "1a", 0.251, 0.5072, 0.747], ["V", "1a", 0.4518, 0.9057, 0.1492], ["V", "1a", 0.7024, 0.403, 0.8987], ["V", "1a", 0.9526, 0.9077, 0.6488], ["O", "1a", 0.002, 0.7077, 0.1034], ["O", "1a", 0.0107, 0.708, 0.7989], ["O", "1a", 0.0498, 0.7064, 0.4478], ["O", "1a", 0.4086, 0.208, 0.6962], ["O", "1a", 0.448, 0.2085, 0.0476], ["O", "1a", 0.4516, 0.2104, 0.3517], ["O", "1a", 0.5103, 0.7146, 0.6011], ["O", "1a", 0.506, 0.7042, 0.2962], ["O", "1a", 0.5509, 0.712, 0.9487], ["O", "1a", 0.911, 0.2105, 0.2003], ["O", "1a", 0.9537, 0.2051, 0.8544], ["O", "1a", 0.9485, 0.2087, 0.543]], "relaxed_in": "r²SCAN+U (U = 1 eV on Cr and 1 eV on V)", "starting_structure": "a calculated one from the Materials Project"}, "values": {"refractive_index_at_long_wavelengths": 2.35, "electronic_permittivity": 5.53, "refractive_index_at_589_nm": 2.56, "refractive_index_at_589_nm_by_polarisation": {"at 13° from c": 2.48, "at 44° from b": 2.51, "at 7° from a": 2.69}, "birefringence_at_long_wavelengths": 0.056, "birefringence_at_589_nm": 0.214, "abbe_number": null, "onset_of_direct_absorption_at_1_per_μm_eV": 2.16, "onset_above_band_gap_eV": 0.01, "onset_of_direct_absorption_at_10_per_μm_eV": 2.9, "direct_absorption_at_589_nm_per_μm": 0, "efficiency_of_an_ideal_solar_cell_0.5_μm_thick_by_direct_absorption_percent": 17.8}, "ground_state": {"method": "r²SCAN+U", "program": "dft", "energy_above_hull_meV_per_atom": 9, "magnetic_order": "antiferromagnetic", "kind_of_order_is_decided_in_this_method": false}, "notes_on_the_results": {"notes": ["Every transition is moved up by 1.42 eV, which makes the least direct gap 2.15 eV, as in HSE06. That is also its band gap.", "The transition across r²SCAN+U's least direct gap is weak: its Kane energy 2|p|²/m is 0.03 eV, as a mean over polarisations. No transition at that point up to 3.0 eV higher has a mean Kane energy of 1 eV.", "Some polarisation reaches 1 per μm at 2.15 eV, and at 2.58 eV all of them do, a spread of 0.43 eV. The first polarisation lies at 16° from a and the last at 31° from c, 65° apart.", "Up to 9 eV, the mean ε₂, smoothed by 0.1 eV, has a peak of 2.1 at 3.1 eV.", "The mean index rises by 0.1818 from 656 to 486 nm, for an Abbe number of 8.6, which doesn't count, since the crystal absorbs at or near those wavelengths.", "Sunlight (AM1.5G) offers 11.5 mA/cm² above the band gap of 2.15 eV, of which a film 500 nm thick on a mirror, with no reflection at its front, absorbs 10.5. With only the radiative loss of a perfect absorber with that gap, a film's efficiency would be 17.8%. That is as uncertain as the absorption near the edge.", "The shift exceeds the gap that it corrects, so the strength of the absorption near the edge is uncertain. Where that absorption is strong, the index is uncertain too, even at long wavelengths. In a magnet one shift for all transitions is crude, and those within an ion's own shell, which colour many such crystals, are missing.", "The remaining notes are on the crystal's structure and ground state.", "The magnetic order is undecided, since the lowest states are too close to rank with confidence.", "The gap depends on the order: in r²SCAN+U and on the same k-points, another state, with a net moment of 0.5 μB per formula unit, has a gap that is 0.16 eV wider."]}, "run_times": {"this_property": ["HSE06 single point with band energies (40 atoms, 24 k-points, bands at 4 k-points, spin-polarised): 2.4 min on 32 vCPUs (Intel Xeon).", "r²SCAN+U single point with independent-particle optics (40 atoms, 128 k-points, 357 bands, k·p interpolation between the k-points, spin-polarised): 6.4 min on 16 vCPUs (AMD EPYC).", "r²SCAN+U single point with independent-particle optics (40 atoms, 128 k-points, 1 k-point for the optics, 128 empty bands, spin-polarised): 39 min on 16 vCPUs (Intel Xeon).", "Together these used 13 vCPU-hours."]}}